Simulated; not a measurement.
{"formula": "Rh2SiAs", "space_group": "Pmc2_1", "property": "plasma frequency and Fermi velocity", "method": {"name": "r²SCAN", "program": "The DFT code and BoltzTraP2 26.3.1", "known_error": "In our tests on 28 metals, its plasma frequencies missed the measured ones by 13% in the median and were mostly too high, most of all in the magnets Fe and FeSn, at 1.7 and 2.6 times the measured."}, "notes": ["BoltzTraP2 interpolated the bands from 295 irreducible k-points. The sums over the Fermi surface are at 300 K, without spin–orbit coupling. The plasma frequency is Drude's, unscreened. All electrons are taken to have one mean free path λ, which isn't calculated. Correlations that make electrons heavier are left out."], "values": {"plasma_frequency_eV": 3.73, "rms_fermi_velocity_1e5_m_per_s": 7.18, "resistivity_times_mean_free_path_1e-16_ohm_m2": 25.6, "lowest_plasma_frequency_eV": 2.79, "highest_plasma_frequency_eV": 4.86, "resistivity_times_mean_free_path_along_best_axis_1e-16_ohm_m2": 15.0, "resistivity_times_mean_free_path_along_worst_axis_1e-16_ohm_m2": 47.9}, "structure": {"cell": {"a": 3.516, "b": 6.103, "c": 5.488}, "sites": [["Rh", "2a", 0, 0.0546, 0], ["Rh", "2b", 0.5, 0.4552, 0.0038], ["Si", "2a", 0, 0.3335, 0.6966], ["As", "2b", 0.5, 0.1725, 0.3187]], "relaxed_in": "r²SCAN", "starting_structure": "a calculated one from the Open Quantum Materials Database"}, "ground_state": {"method": "r²SCAN", "program": "dft", "energy_above_hull_meV_per_atom": 44, "magnetic_order": "none"}, "notes_on_the_results": {"notes": ["The plasma frequency is 4.86 eV along a, 3.22 along b and 2.79 along c, with a root mean square of 3.73. On their own k-mesh, these sums have 0.15 states per eV and atom at the Fermi level.", "The resistivity times λ is 15.0 × 10⁻¹⁶ Ω m² along a, 34.0 along b and 47.9 along c, with a harmonic mean of 25.6."]}, "run_times": {"this_property": ["r²SCAN single point with band energies (8 atoms, 400 k-points, bands at 120 k-points): 47 s on 4 vCPUs (Intel Xeon).", "r²SCAN single point with band energies, 2 runs (8 atoms, 400 k-points): 14 s (bands at 295 k-points) and 27 s (bands at 320 k-points) on 16 vCPUs (Intel Xeon).", "BoltzTraP2, band interpolation and Boltzmann transport, 2 runs (8 atoms): 5 s (3 bands, 295 irreducible k-points) and 7 s (2 bands, 120 irreducible k-points) on 4 vCPUs (AMD EPYC).", "Together these used 15 vCPU-minutes."]}}